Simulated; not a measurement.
{"formula": "Bi4Te5Se", "space_group": "C2/m", "property": "electric field gradients and quadrupole couplings", "method": {"name": "r²SCAN+rVV10", "program": "dft", "known_error": "In our tests on 74 crystals, 83 quadrupole couplings of various elements lay typically 10% from the measured ones, and within 25% four times in five, though small ones can be far off."}, "notes": ["The gradients are for atoms at rest. Vzz is the tensor's principal value of largest size. A coupling is the size of eQVzz/h, for the isotope's tabulated quadrupole moment Q (Stone, IAEA, INDC(NDS)-0833, 2021, and for Bi arXiv:2503.19488). A site's number counts its element's sites in the structure's order. The gradients are calculated with harder PAW data than usual, which can change the gradients at elements other than Bi by about a tenth.", "Spin–orbit coupling is left out, which can move the gradients at and beside Bi and Te. In our tests it moved some heavy elements' by next to nothing, and Bi's in Bi₂Se₃ by over half.", "At Te1, Te2, Te3 and Se, a coarser mesh of k-points may change the gradient by up to a quarter, or by 0.04 × 10²¹ V/m² where it is small."], "caution": "The crystal's structure or ground state is in some doubt; see the notes after the results.", "values": {"sites": {"Bi1": {"Vzz_1e21_V_per_m2": 7.27, "asymmetry": 0.59, "Vzz_axis": "along its bonds to Se and Te", "isotope": "209Bi", "quadrupole_coupling_size_MHz": 74.2, "highest_NQR_line_MHz": 12.0}, "Bi2": {"Vzz_1e21_V_per_m2": -44.0, "asymmetry": 0.05, "Vzz_axis": "towards a neighbouring Te", "isotope": "209Bi", "quadrupole_coupling_size_MHz": 449, "highest_NQR_line_MHz": 74.9}, "Te1": {"Vzz_1e21_V_per_m2": -63.9, "asymmetry": 0.01}, "Te2": {"Vzz_1e21_V_per_m2": 18.6, "asymmetry": 0.17}, "Te3": {"Vzz_1e21_V_per_m2": 24.0, "asymmetry": 0.2}, "Se": {"Vzz_1e21_V_per_m2": -14.1, "asymmetry": 0.12}}}, "structure": {"cell": {"a": 19.264, "b": 4.36, "c": 8.583, "beta": 103.84}, "sites": [["Bi", "4i", 0.1726, 0, 0.5785], ["Bi", "4i", 0.484, 0, 0.2442], ["Te", "2a", 0, 0, 0], ["Te", "4i", 0.3309, 0, 0.6853], ["Te", "4i", 0.3305, 0, 0.1561], ["Se", "2c", 0, 0, 0.5]], "relaxed_in": "r²SCAN+rVV10", "starting_structure": "a calculated one from the Alexandria database"}, "ground_state": {"method": "r²SCAN+rVV10", "program": "dft", "energy_above_hull_meV_per_atom": 99, "magnetic_order": "none"}, "notes_on_the_results": {"notes": ["By Löwdin's projections, Bi1's p orbital along the axis of Vzz holds 0.82 electrons, and the two across it 0.88 each on average; Bi2's p orbital along the axis of Vzz holds 0.93 electrons, and the two across it 0.82 each on average. These counts move charge from anions to cations, so they compare only between sites with like neighbours, and to about 0.03 electron. In our tests an imbalance of under 0.2 electron followed the gradient poorly.", "The remaining notes are on the crystal's structure and ground state.", "The ground state's bands, in r²SCAN+rVV10, touch or overlap only slightly, and that functional can close a real gap.", "Spin–orbit coupling takes the ground state's density of states at the Fermi level from 0.04 to 0.17 per eV per atom."]}, "run_times": {"this_property": ["r²SCAN+rVV10 single point with electric field gradients, 2 runs (10 atoms, 800 eV cutoff): 80 s (600 k-points) and 2.0 min (1,280 k-points) on 16 vCPUs (AMD EPYC).", "r²SCAN+rVV10 single point (10 atoms, 288 k-points): 14 s on 16 vCPUs (AMD EPYC).", "Together these used 58 vCPU-minutes."]}}